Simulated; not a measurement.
{"formula": "Zn4InGaO7", "space_group": "P6_3/mmc", "property": "Seebeck coefficient against doping and temperature", "of": {"carriers": "electrons"}, "method": {"name": "Boltzmann equation at a constant relaxation time, on HSE06's bands with spin–orbit coupling, as our own script fitted them to its levels and r²SCAN's", "program": "The DFT code and BoltzTraP2 26.3.1", "known_error": "In our only tests with gaps over 1 eV in r²SCAN, on three oxides and TiCoSb, whose gaps reach 2.2 eV, it fell short of all 14 measured coefficients, typically by a third. Our checks add no k-points between the lines that a note describes, so a value can occasionally be off by several times what they show, above all where many bands cross near an edge, as in a supercell."}, "notes": ["Each mass is that of one parabolic band with as many electrons and the same conductivity or Seebeck coefficient.", "The values without an axis are for grains of all orientations side by side.", "While one sign of carrier conducts, the coefficient depends on how the relaxation time changes with energy, and not on its length. The second set of values has scattering in proportion to the density of states, which in doped crystals missed measurements by more, nearly always falling short, and sometimes had the wrong sign.", "The highest power factor is sought among the dopings of 10¹⁷ to 10²¹ per cm³ that give the coefficient the carriers' own sign, and leave the Fermi level within 0.5 eV of the gap.", "Doping only moves the Fermi level in the static crystal's bands, which is crude at 10²¹ per cm³. Phonon drag and polarons are left out, and whether the crystal can be so doped or so heated isn't calculated.", "The remaining notes are on the crystal's structure and ground state.", "The gap of an oxide of Zn, Cd, In or tetravalent Sn in r²SCAN is often half the real one."], "structure": {"cell": {"a": 3.279, "c": 32.833}, "sites": [["Zn", "4e", 0, 0, 0.1713], ["Zn", "4f", "1/3", "2/3", 0.0928], ["In", "2a", 0, 0, 0], ["Ga", "2c", "1/3", "2/3", 0.25], ["O", "2b", 0, 0, 0.25], ["O", "4e", 0, 0, 0.1114], ["O", "4f", "1/3", "2/3", 0.0331], ["O", "4f", "1/3", "2/3", 0.19]], "relaxed_in": "r²SCAN", "starting_structure": "a calculated one from the Materials Project"}, "values": {"net_doping_per_cm3": [1e+18, 1e+19, 1e+20, 1e+21], "seebeck_coefficient_microvolt_per_K": {"300 K": [-316, -137, -37, null], "600 K": [-406, -215, -71, null], "900 K": [-460, -266, -100, null]}, "seebeck_coefficient_with_scattering_by_density_of_states_microvolt_per_K": {"300 K": [-272, -101, -21, null], "600 K": [-357, -170, -42, null], "900 K": [-409, -216, -63, null]}, "seebeck_coefficient_by_axis_microvolt_per_K": {"a": {"300 K": [-317, -139, -37, null], "600 K": [-408, -217, -73, null], "900 K": [-462, -268, -104, null]}, "c": {"300 K": [-315, null, null, null], "600 K": [null, null, null, null], "900 K": [null, null, null, null]}}, "conductivity_over_relaxation_time_1e18_per_ohm_m_s": {"300 K": [0.11, 1.1, 9.5, null], "600 K": [0.1, 1.0, 9.3, null], "900 K": [0.099, 0.98, 9.0, null]}, "conductivity_over_relaxation_time_by_axis_1e18_per_ohm_m_s": {"a": {"300 K": [0.11, 1.1, 9.6, null], "600 K": [0.1, 1.0, 9.5, null], "900 K": [0.1, 1.0, 9.3, null]}, "c": {"300 K": [0.11, null, null, null], "600 K": [null, null, null, null], "900 K": [null, null, null, null]}}, "fermi_level_above_the_conduction_band_bottom_eV": {"300 K": [-0.03, 0.06, 0.29, null], "600 K": [-0.11, 0.02, 0.28, null], "900 K": [-0.22, -0.03, 0.27, null]}, "conductivity_mass_in_electron_masses": {"300 K": [0.26, 0.26, 0.3, null], "600 K": [0.27, 0.28, 0.3, null], "900 K": [0.28, 0.29, 0.31, null]}, "seebeck_mass_in_electron_masses": {"300 K": [0.25, 0.25, 0.27, null], "600 K": [0.25, 0.25, 0.26, null], "900 K": [0.26, 0.26, 0.26, null]}, "highest_power_factor_over_relaxation_time_1e10_W_per_m_K2_s": {"300 K": 2.0, "600 K": 5.6, "900 K": 9.8}, "doping_at_that_power_factor_per_cm3": {"300 K": 1e+19, "600 K": 3e+19, "900 K": 5e+19}, "seebeck_coefficient_at_that_power_factor_microvolt_per_K": {"300 K": -140, "600 K": -129, "900 K": -141}, "gap_of_these_bands_eV": 2.78}, "ground_state": {"method": "r²SCAN", "program": "dft", "energy_above_hull_meV_per_atom": 13, "magnetic_order": "none"}, "notes_on_the_results": {"notes": ["The bands are r²SCAN's, corrected by a fit to HSE06's own levels at 35 k-points. Near the edges the fit misses a point that is left out of it by about 4 meV, on average.", "The bands have a gap of 2.78 eV, against a gap of 1.52 eV in r²SCAN with spin–orbit coupling.", "The sums count the calculated bands' states within 1.2 eV of the band edges, with BoltzTraP2's limit on the Fermi function's argument (fd._FD_XMAX) set to 60. For the second set, our script finds the mean squared velocity at each energy in bins of 0.005 meV, on up to eight randomly shifted k-meshes.", "BoltzTraP2 interpolated the bands from 189 k-points that symmetry leaves distinct, and misses further points near the edges by about 2 meV. The crystal's lattice planes lie up to 32.8 Å apart, so each k-point near a band edge was put on a line of 16 across the zone, at right angles to those planes. As a check, the sums were repeated with lines of half as many, and with a Fourier series that is smoother from one line to the next, each time with other random shifts. That changes the given tables of Seebeck coefficients and conductivities by 5% or less, with a coefficient's size taken as at least 86 μV/K and at most 500. Any that it changes by over 5%, or doesn't give, is null, as is an axis's coefficient wherever its conductivity is. So is any mass or power factor that rests on one, or itself changes by over 10%, or whose best doping isn't settled.", "A Seebeck coefficient is also null where the Fermi level would lie over 0.5 eV beyond the gap, which wasn't calculated."]}, "run_times": {"this_property": ["r²SCAN+SOC single point with band energies, 9 runs (26 atoms, 49 k-points): from 14 s (bands at 5 k-points) to 49 s (bands at 49 k-points) on 16 vCPUs, summing to 4.3 min.", "Gaussian-process model of a hybrid's correction to the bands, 3 runs: 1 to 2 s each on 4 vCPUs (AMD EPYC), summing to 5 s.", "HSE06+SOC single point with band energies, 5 runs (26 atoms, 25 k-points, bands at 6 k-points, light settings): 1.9 to 2.2 min each on 32 vCPUs (AMD EPYC), summing to 10 min.", "BoltzTraP2, band interpolation and Boltzmann transport, 3 runs (26 atoms, 28 bands): from 45 s (105 irreducible k-points) to 2.9 min (189 irreducible k-points) on 4 vCPUs (AMD EPYC), summing to 6.5 min.", "Together these used 7.0 vCPU-hours."]}}